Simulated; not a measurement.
{"formula": "BaSi2O5", "space_group": "Pnma", "property": "point defect", "of": {"defect": "Nd on Ba's site"}, "method": {"name": "HSE06 supercell at one k-point, with the atoms held where r²SCAN left them after a search in PBEsol, and corrected for its size, with the 4f electrons of Nd held in the core, as many as Nd³⁺ has", "program": "VASP 6.6.1, with our DFT code for the band gap and the permittivities, and pydefect 0.10.1 for the correction", "known_error": "This sort of defect wasn't checked systematically, but donors' levels deeper than 0.1 eV were 0.3 eV from measured ones on average, and anion vacancies' 0.5 eV; any level at which the 4f shell of Nd gains or loses an electron is missing, and so is any charge that needs one."}, "notes": ["Charges from +1 to −1 were calculated, in a supercell of 128 atoms whose images lie 12.0 Å apart. There, at one mean-value k-point, away from Γ, VASP relaxed ten defect structures with PBEsol, and then, with r²SCAN, the best at each charge that the defect held. A relaxation stops, often at its first step in the second functional, once it is predicted to gain under 4 meV more in the first or 8 meV in the second, and that gain is counted. One that runs out of steps may have up to 50 meV left. The size correction (after Kumagai and Oba) uses a static permittivity of 6.4 to 8.4 by axis.", "The 4f electrons of Nd are held in the core, so any band edge, level or trapping that they would bring is left out.", "The remaining notes are on the crystal's structure and ground state.", "The gap in r²SCAN is typically 20 to 30% too narrow, by our tests."], "caution": "Some of these results are doubtful; see the notes after them.", "values": {"host_band_gap_eV": 6.6, "stable_charges": [1, 0], "further_charges_may_be_stable": true, "transition_levels": [{"charges": "+1/0", "above_valence_band_eV": null, "below_conduction_band_eV": null}]}, "structure": {"cell": {"a": 13.56, "b": 7.699, "c": 4.632}, "sites": [["Ba", "4c", 0.0437, 0.25, 0.2155], ["Si", "8d", 0.1834, 0.5481, 0.6378], ["O", "4c", 0.3383, 0.25, 0.0446], ["O", "8d", 0.0865, 0.0374, 0.7618], ["O", "8d", 0.219, 0.0541, 0.3458]], "relaxed_in": "r²SCAN", "starting_structure": "a measured one from the Crystallography Open Database"}, "ground_state": {"method": "r²SCAN", "program": "our DFT code", "energy_above_hull_meV_per_atom": 0, "magnetic_order": "none"}, "notes_on_the_results": {"notes": ["VASP then ran HSE06 on three of the defect's structures and on the perfect cell, with the atoms held. Those are the states that were stable in r²SCAN or might become so, and the hybrid hasn't tested any other charge. The valence-band top is the perfect cell's highest level, moved by r²SCAN's step from its k-point to the true top, and the gap of 6.6 eV is HSE06's by our DFT code.", "As the Fermi level rises through the gap, the defect's charge goes from +1 to 0. (+1/0) isn't settled: at a charge of 0, the study in r²SCAN, with self-interaction taken out, traps its electron, and the hybrid binds it less than that study does, and by under 0.6 eV if at all, on a structure from that study. It isn't known whether the defect can turn negative.", "Counting from the valence-band top, the study from r²SCAN's energies, in the same gap, has (+1/0) at 5.71 eV. That study's energy at a charge of 0 isn't plain r²SCAN's, whose self-interaction tends to spread a carrier. The trapped electron's energy is taken from its orbital, as calculated in the same structure without that carrier. Not all of that study's levels are settled.", "At a charge of +1, it has 8 O at 2.44 to 2.76 Å, where Ba had 9 O at 2.73 to 3.07 Å (of which 1 O is now 3.62 Å away).", "With self-interaction taken out, the study in r²SCAN traps an electron 0.90 eV from the conduction-band bottom, at a charge of 0. Methods can differ by half an eV or more on such a carrier, even on one structure.", "These further numbers aren't settled. A state at a charge of 0 isn't counted, since a carrier is bound less than in r²SCAN with its self-interaction taken out. If it is counted, then by HSE06's own states, at +1 and 0, (+1/0) lies 0.46 eV below the conduction-band bottom.", "Places off the site weren't searched at a charge of +1, and so small an ion may lie lower at one. Only the nearest neighbours are listed, so longer bonds may be left out.", "No starting structure put a second electron into the first one's distortion, so a state with two may lie lower than any here, which would deepen its level or add one.", "HSE06 often makes so wide a gap too narrow, by a few tenths of an eV or, in the widest, by over 2 eV, so levels may lie further from one edge or both than is given, and one just inside the true gap may be missed."]}, "run_times": {"this_property": ["Our DFT code, r²SCAN single point (32 atoms, 24 k-points): 16 s on 4 vCPUs (AMD EPYC).", "Our DFT code, HSE06 single point with band energies (32 atoms, 18 k-points, bands at 1 k-point): 2.4 min on 16 vCPUs (AMD EPYC).", "Our DFT code, r²SCAN single point with band energies (32 atoms, 48 k-points, bands at 4 k-points): 11 s on 16 vCPUs (AMD EPYC).", "Our DFT code, r²SCAN DFPT Γ-point phonons, permittivity and Born charges with their ground state (32 atoms, 24 k-points, further k-points of its own for the field's response): 73 s on 16 vCPUs (AMD EPYC).", "pydefect, finite-size charge corrections, 18 runs: 2 to 5 s each on 4 vCPUs, summing to 56 s.", "Its runs, timed or not, include those on the perfect crystal, and the semilocal search for the defect's structures."]}}